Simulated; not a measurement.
{"formula": "Ti2Fe3Sb2", "space_group": "R3m", "property": "magnetocrystalline anisotropy and orbital moments", "method": {"name": "r²SCAN with spin–orbit coupling, in the projected form, by second variation, summed by tetrahedra, without the spins' canting", "program": "dft", "known_error": "On 20 ferromagnetic metals in our tests, given their measured structures and orders, it had the measured easy direction for 16 and the anisotropy constant within a factor of two for 10, but another order can reverse its sign. r²SCAN has no unique form for spins that can tilt. On 60 random magnets with small cells, in the DFT code but with smearing, older PAW data and coarser k-meshes, the spin–orbit part in its multicollinear form, which we trust less, differed from the projected form's by a median of 21%, and had the other sign for 6."}, "notes": ["The anisotropy is for 0 K, and includes the dipolar energy. We haven't tested the orbital moments against measurements.", "The remaining notes are on the crystal's structure and ground state.", "r²SCAN puts the magnetic metals Cr, Fe and Co too low in energy beside many of their compounds, so one that has been made can seem unstable, most of all where that element is among its competing phases.", "r²SCAN can give a metal moments that are too large, or that the real one lacks, and can choose the wrong order."], "caution": "The crystal's structure or ground state is in some doubt; see the notes after the results.", "structure": {"cell": {"a": 4.235, "c": 20.608}, "sites": [["Ti", "3a", 0, 0, 0], ["Ti", "3a", 0, 0, 0.4946], ["Fe", "3a", 0, 0, 0.1247], ["Fe", "3a", 0, 0, 0.6206], ["Fe", "3a", 0, 0, 0.8735], ["Sb", "3a", 0, 0, 0.2512], ["Sb", "3a", 0, 0, 0.7451]], "relaxed_in": "r²SCAN", "starting_structure": "a calculated one from the Open Quantum Materials Database"}, "values": {"anisotropy_constant_MJ_per_m3": 0.047, "anisotropy_energy_meV_per_magnetic_atom": 0.011, "easy_axis": "[1 0.50 −0.02]", "hard_axis": "[0.72 0.36 1]", "direction_is_clear_of_the_k_point_error": true, "orbital_moments_μB": {"spins along [1 0.50 −0.02]": {"Ti1": -0.005, "Ti2": -0.004, "Fe1": 0.033, "Fe2": 0.037, "Fe3": 0.038}, "spins along b": {"Ti1": 0.002, "Ti2": -0.002, "Fe1": 0.037, "Fe2": 0.038, "Fe3": 0.043}}}, "ground_state": {"method": "r²SCAN", "program": "dft", "energy_above_hull_meV_per_atom": 101, "magnetic_order": "antiferromagnetic"}, "notes_on_the_results": {"notes": ["In the calculated order, spins are opposed in 1/3 of the Fe2–Fe3 pairs at 2.95 Å and in 1/3 of the Fe1–Fe3 pairs at 2.97 Å. An element's sites are numbered as they come in the structure. The real crystal's pattern can be another.", "Spin–orbit coupling is added to the collinear state by second variation. In r²SCAN the spin moments within atomic spheres are Ti1 ±0.09, Ti2 ±0.06, Fe1 ±1.42, Fe2 ±1.49, Fe3 ±1.59 μB.", "The easiest direction is [1 0.50 −0.02]. Spins along b cost 0.0105 meV per magnetic atom more, and along [0.72 0.36 1], the hardest, 0.0250. The barrier between the first two is K = 0.047 MJ/m³, to within about 0.020 from the k-points and how they are summed. The order has less symmetry than the crystal, and this is for the domain whose spins are reversed by the shortest step along [110] and kept by that along b.", "In meV per magnetic atom, the energy along b less that along [1 0.50 −0.02] is made of +0.0127 from spin–orbit coupling in second variation with smearing, +0.0088 from removing the smearing and −0.0109 from the dipolar fields between the atoms (without a sample's shape). Half the change in each element's spin–orbit energy is Ti +0.0053, Fe −0.0097, Sb +0.0161. That splits what two elements cause together equally between them, and would add up to the first part if second order were exact. The shares leave out what removing the smearing adds, so they are at best a rough guide to which element causes the anisotropy.", "Orbital moments are means over a site's atoms, projected on orthogonalised (Löwdin) atomic orbitals, in second variation, and positive where parallel to the atom's spin.", "The dipolar part is summed over the spin density of the run without spin–orbit coupling. It leaves out each atom's field on itself, taking an atom to be all the points that lie nearest to it. With touching spheres as the atoms, it would be −0.0104 meV per magnetic atom, in place of −0.0109.", "In its projected form, r²SCAN sees the spin density only along the direction that is being tested, so a tilt of the spins away from that direction has no exchange field. Symmetry lets the spins cant when they lie along some of these directions. The projected form leaves out the energy of that canting, which can exceed the whole anisotropy, and reverse its sign.", "The finest k-mesh has 1,800 points. The directions' energies are summed on it by tetrahedra, which have no smearing but converge more slowly with the k-mesh. The density, the spin and orbital moments and the elements' shares have a Gaussian smearing of 0.1 eV. The PAW data and the cutoff, of 561 eV, are the defaults of the DFT code.", "The remaining notes are on the crystal's structure and ground state.", "In its magnetic order, a distortion strains the crystal by up to 0.5% and shifts atoms by up to 0.02 Å, which is averaged out in the structure that is given.", "The ground state's bands, in r²SCAN, touch or overlap only slightly, and that functional can close a real gap."]}, "run_times": {"this_property": ["r²SCAN single point (14 atoms, 225 k-points, spin-polarised): 2.4 min on 8 vCPUs (Intel Xeon).", "NumPy and SciPy, dipolar sum over the spin density: 14 s on 8 vCPUs (Intel Xeon).", "r²SCAN single point with force-theorem magnetic anisotropy, continued from the converged state (14 atoms, 225 k-points, 1,800-point k-mesh for the non-self-consistent bands, spin-polarised): 25 min on 8 vCPUs (Intel Xeon).", "Together these used 3.7 vCPU-hours."]}}